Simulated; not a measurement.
{"formula": "K3V3O8", "space_group": "P-3m1", "property": "dielectric response", "method": {"name": "r²SCAN+U (U = 1 eV on V) finite displacements for the vibrations and the Born charges, by forces and Berry phases, and HSE06 perturbation theory for the electronic permittivity, at 0 K, in its magnetic order and averaged over that order's domains", "program": "dft", "known_error": "In our tests of this method on magnetic insulators in which HSE06 gave a value, most of them with a U, the electronic permittivity was typically 5% from the measured one (12 crystals, whose mean errors reached 10%), and the static one typically 7% (15, many measured at room temperature, whose mean errors reached 21%)."}, "notes": ["Perturbation theory here doesn't take r²SCAN with spin, so the electronic permittivity is HSE06's, on the same structure.", "The indices and the reflectance, at normal incidence, hold well below the gap and above the vibrations, and the polarisability is by Clausius and Mossotti's relation. A single permittivity is a mean over directions, and the single index and the reflectance follow from the mean electronic permittivity. The principal indices are listed lowest first, and the birefringence is their spread.", "Tensors have x along a and y in the plane of a and b, and a Born tensor is that of the atom at its site's listed position, with a row for each direction of the field. An element's sites are numbered in the structure's order.", "The listed frequencies are harmonic, at Γ and transverse, with each degenerate set given once. Stability away from Γ wasn't calculated.", "The remaining notes are on the crystal's structure and ground state.", "The measured crystal that matches it was made under high pressure, and may be only metastable at normal pressure.", "In our tests on oxides, the gap in r²SCAN with a U missed measured ones by 0.5 eV on average, and was about as often too wide as too narrow.", "r²SCAN+U can choose the wrong magnetic order, or give one to a crystal that really has none."], "caution": "Some of these results are doubtful; see the notes after them.", "values": {"static_permittivity": 10.8, "electronic_permittivity": 3.58, "ionic_permittivity": 7.18, "refractive_index": 1.89, "principal_refractive_indices": [1.842, 1.917, 1.917], "birefringence": 0.075, "reflectance_below_the_gap": 0.095, "electronic_polarisability_Å3_per_formula_unit": 22.4, "static_permittivity_tensor": [[12.3, 0, 0], [0, 12.3, 0], [0, 0, 7.71]], "electronic_permittivity_tensor": [[3.67, 0, 0], [0, 3.67, 0], [0, 0, 3.39]], "born_charges_e": [{"site": "K1", "mean": 1.26, "tensor": [[1.21, 0, 0], [0, 1.21, 0], [0, 0, 1.34]]}, {"site": "K2", "mean": 1.18, "tensor": [[1.15, 0, 0], [0, 1.15, 0], [0, 0, 1.24]]}, {"site": "V1", "mean": 4.53, "tensor": [[5.01, 0, 0], [0, 5.01, 0], [0, 0, 3.56]]}, {"site": "V2", "mean": 3.98, "tensor": [[4.1, 0, 0], [0, 4.1, 0], [0, 0, 3.76]]}, {"site": "O1", "mean": -1.64, "tensor": [[-0.72, 0, 0], [0, -0.72, 0], [0, 0, -3.49]]}, {"site": "O2", "mean": -2.14, "tensor": [[-3.27, 1.26, -1.16], [1.26, -1.82, 0.67], [-0.83, 0.48, -1.32]]}], "infrared_active_frequencies_cm-1": [62, 121, 129, 171, 178, 274, 306, 350, 393, 397, 750, 825, 937], "permittivity_that_each_adds": [2.05, 0.5, 0.01, 0.27, 0.64, 1.27, 0.25, 0.77, 0.14, 0.0, 1.01, 0.17, 0.12], "other_optical_frequencies_cm-1": [61, 127, 143, 150, 185, 232, 235, 345, 387, 394, 687, 876, 967], "highest_polar_longitudinal_frequency_cm-1": 1011}, "structure": {"cell": {"a": 5.641, "c": 7.375}, "sites": [["K", "1a", 0, 0, 0], ["K", "2d", "1/3", "2/3", 0.3152], ["V", "1b", 0, 0, 0.5], ["V", "2d", "1/3", "2/3", 0.743], ["O", "2d", "1/3", "2/3", 0.9662], ["O", "6i", 0.1667, 0.8333, 0.6608]], "relaxed_in": "r²SCAN+U (U = 1 eV on V)", "starting_structure": "a measured one from the Crystallography Open Database"}, "ground_state": {"method": "r²SCAN+U", "program": "dft", "energy_above_hull_meV_per_atom": 0, "magnetic_order": "antiferromagnetic"}, "notes_on_the_results": {"notes": ["Of the 7.18 that the ions add to the mean permittivity, 2.05 comes from the vibration at 62 cm⁻¹ (kinetic energy 79% K and 17% O), 1.27 from that at 274 cm⁻¹ (59% V and 40% O) and 1.01 from that at 750 cm⁻¹ (66% O and 34% V). The polar vibrations' mean frequency, weighted by what each adds and taken over inverse squares, is 107 cm⁻¹.", "The lowest optical vibration's kinetic energy is 68% O, 18% K and 14% V, and the highest one's 71% O and 29% V.", "Where the gap without exact exchange is narrow or closed, as it is here, HSE06's electronic permittivity can be far off.", "The structure's symmetry forbids piezoelectricity.", "For comparison, the crystal was relaxed again and calculated wholly in PBEsol, with a U of 2.4 eV on V. Its volume there is 0.9% smaller. Its gap on the k-mesh is then 1.36 eV. That gives a mean electronic permittivity of 4.33 and a static one of 12.6, with the lowest vibration at 54 cm⁻¹. That relaxation, and any run in PBEsol with phonons or Berry phases, count in this record's times, but not in its values."]}, "run_times": {"this_property": ["r²SCAN+U finite-difference Γ-point phonons with their ground state (28 atoms, 72 k-points, spin-polarised): 18 min on 16 vCPUs (AMD EPYC).", "r²SCAN+U single point with Berry-phase polarisation, 27 runs (28 atoms, 7×7×7 k-mesh, spin-polarised): 78 s to 6.5 min each on 16 vCPUs, summing to 1.7 h.", "HSE06 single point (28 atoms, 24 k-points, spin-polarised): 15 min on 16 vCPUs (AMD EPYC).", "HSE06 DFPT permittivity and Born charges with their ground state (28 atoms, 24 k-points, further k-points of its own for the field's response, spin-polarised): 12 min on 32 vCPUs (AMD EPYC).", "PBEsol+U single point, 3 runs (28 atoms, spin-polarised): from 19 s (24 k-points) to 33 s (108 k-points) on 4 vCPUs, summing to 79 s.", "PBEsol+U search for the lowest filling of the orbitals (28 atoms, 9 k-points, spin-polarised, light settings): 2.1 min on 4 vCPUs (Intel Xeon Platinum 8375C).", "PBEsol+U relaxation (28 atoms, 24 k-points, spin-polarised, 5 steps): 1.9 min on 4 vCPUs (AMD EPYC 7571).", "PBEsol+U single point with band energies, 3 runs (28 atoms, 108 k-points, spin-polarised): from 50 s (bands at 50 k-points) to 1.9 min (bands at 76 k-points) on 4 vCPUs (Intel Xeon), summing to 4.0 min.", "PBEsol+U DFPT Γ-point phonons, permittivity and Born charges with their ground state (28 atoms, 72 k-points, further k-points of its own for the field's response, spin-polarised): 3.9 min on 16 vCPUs (AMD EPYC).", "Together these used 44 vCPU-hours."]}}